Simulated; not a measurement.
{"formula": "Ga5As3Se3", "space_group": "Pmm2", "property": "lattice thermal conductivity", "of": {"temperature_K": 600}, "method": {"name": "the phonons' Boltzmann equation with three-phonon, four-phonon and isotope scattering, and wave-like tunnelling between branches, on forces from r²SCAN+rVV10", "program": "The DFT code, phono3py 4.13 and FourPhonon 1.3, with our own scripts for the force constants", "known_error": "In our test of r²SCAN near 300 K on 44 crystals that are bonded in three dimensions, it lay typically 13% above single crystals' measured values and 50% above polycrystals', and one in ten was off by a factor of 2."}, "notes": ["The crystal is taken as perfectly ordered, and any mixing of its elements on one kind of site, as in a solid solution, would usually lower the conductivity, and greatly if their masses differ widely.", "The conductivity is a mean over directions, for the perfect lattice as it is at 0 K, whether or not that survives to this temperature.", "The force constants were fitted to the forces in 128 randomly displaced supercells, with Born charges found by perturbation theory with r²SCAN.", "The strongest bonds set the cubic forces' share, which says little of a loosely held atom.", "The carriers' medians are weighted by the heat that each mode carries, and that of the free path needn't be the product of the other two. These medians follow whichever modes still carry the heat, so more scattering can raise them.", "The carriers' speed along a direction is only its part that way, and the figures that name no direction are of the mean.", "Branches are counted from the lowest at each wavevector.", "The phonons' mesh has 825 wavevectors, and a listed mode's share of the heat is that of all its equivalent wavevectors together. The modes nearest Γ also stand for the longer waves that the mesh misses, so their shares, and those of the lowest frequencies, depend on the mesh. The four-phonon rates are sampled at random, so the lifetime and share of a mode that is scattered mostly that way can be far off.", "Tunnelling between branches is in the conductivity, and is left out of the shares of the heat and of the medians.", "An element's sites are numbered in the order in which the structure lists them.", "Wavevectors q are in the reciprocal axes of the conventional cell."], "caution": "The crystal's structure or ground state is in some doubt; see the notes after the results.", "structure": {"cell": {"a": 3.932, "b": 11.768, "c": 5.62}, "sites": [["Ga", "1a", 0, 0, 0], ["Ga", "2g", 0, 0.3419, 0.0079], ["Ga", "2h", 0.5, 0.1695, 0.5033], ["As", "1c", 0.5, 0, 0.2541], ["As", "2g", 0, 0.1718, 0.7573], ["Se", "1b", 0, 0.5, 0.7553], ["Se", "2h", 0.5, 0.3454, 0.2768]], "relaxed_in": "r²SCAN+rVV10", "starting_structure": "a calculated one, made by putting other elements into a structure from the Materials Project or the Crystallography Open Database and relaxing it with the learned potential PET-OMat"}, "values": {"conductivity_W_per_m_K": 4.4, "conductivity_by_axis_W_per_m_K": {"a": 6.4, "b": 2.9, "c": 3.9}, "isotopically_pure_conductivity_W_per_m_K": 4.5, "conductivity_in_100_nm_grains_W_per_m_K": 3.0, "conductivity_by_axis_within_one_100_nm_grain_W_per_m_K": {"a": 4.5, "b": 1.9, "c": 2.5}, "frequency_below_which_heat_is_carried_in_100_nm_grains_cm-1": {"50%": 60, "90%": 134}, "percent_of_heat_by_the_lowest_three_branches_in_100_nm_grains": 52, "lattice_thermal_diffusivity_mm2_per_s": 2.6, "isochoric_heat_capacity_MJ_per_m3_K": 1.72, "heat_carriers": {"median_free_path_nm": 39, "median_speed_km_per_s": 2.1, "median_lifetime_ps": 20, "percent_of_heat_capacity_that_carries_half_the_heat": 1.4}, "heat_carriers_along_the_best_direction": {"median_speed_km_per_s": 1.7, "median_lifetime_ps": 13, "percent_of_heat_capacity_that_carries_half_the_heat": 1.5}, "heat_carriers_along_the_worst_direction": {"median_speed_km_per_s": 1.4, "median_lifetime_ps": 25, "percent_of_heat_capacity_that_carries_half_the_heat": 0.44}, "frequency_below_which_heat_is_carried_cm-1": {"50%": 46, "90%": 107}, "percent_of_heat_by_frequency_cm-1": {"0 to 20": 12, "20 to 40": 32, "40 to 60": 20, "60 to 80": 14, "80 to 100": 9, "100 to 120": 4, "120 to 140": 2, "140 to 160": 2, "over 160": 4}, "percent_of_heat_by_branch": {"1": 26, "2": 22, "3": 18, "4": 5, "5": 3, "6": 3, "7 to 33": 24}, "modes_that_carry_the_most_heat": [{"branch": 3, "at": "q = (0, 0, 1/11)", "equivalent_wavevectors": 2, "frequency_cm-1": 22, "speed_km_per_s": 4.0, "lifetime_ps": 100, "percent_of_heat": 2.6}, {"branch": 3, "at": "q = (1/15, 1/5, 0)", "equivalent_wavevectors": 4, "frequency_cm-1": 31, "speed_km_per_s": 3.8, "lifetime_ps": 52, "percent_of_heat": 2.1}, {"branch": 1, "at": "q = (1/15, 1/5, 1/11)", "equivalent_wavevectors": 8, "frequency_cm-1": 20, "speed_km_per_s": 2.2, "lifetime_ps": 80, "percent_of_heat": 2.0}, {"branch": 3, "at": "q = (1/15, 1/5, 1/11)", "equivalent_wavevectors": 8, "frequency_cm-1": 40, "speed_km_per_s": 3.7, "lifetime_ps": 27, "percent_of_heat": 1.9}, {"branch": 3, "at": "q = (0, 1/5, 0)", "equivalent_wavevectors": 2, "frequency_cm-1": 26, "speed_km_per_s": 4.3, "lifetime_ps": 59, "percent_of_heat": 1.9}, {"branch": 3, "at": "q = (1/15, 0, 0)", "equivalent_wavevectors": 2, "frequency_cm-1": 27, "speed_km_per_s": 4.5, "lifetime_ps": 50, "percent_of_heat": 1.7}, {"branch": 2, "at": "q = (0, 1/5, 1/11)", "equivalent_wavevectors": 4, "frequency_cm-1": 18, "speed_km_per_s": 2.3, "lifetime_ps": 110, "percent_of_heat": 1.6}, {"branch": 3, "at": "q = (1/15, 0, 1/11)", "equivalent_wavevectors": 4, "frequency_cm-1": 36, "speed_km_per_s": 4.3, "lifetime_ps": 26, "percent_of_heat": 1.4}], "heat_capacity_weighted_anharmonic_linewidth_percent_of_frequency": 1.8, "cubic_forces_at_classical_thermal_displacements_percent_of_harmonic": 24, "four_phonon_percent_of_heat_carrying_phonons_scattering": 23, "tunnelling_percent_of_conductivity": 3}, "ground_state": {"method": "r²SCAN+rVV10", "program": "dft", "energy_above_hull_meV_per_atom": 7, "magnetic_order": "none"}, "notes_on_the_results": {"notes": ["The conductivity would be 36% higher without four-phonon scattering, and 1% lower in the relaxation-time approximation.", "Our own correction for the longest sound waves, which phono3py's mesh samples poorly, gives 10% of the conductivity.", "The grains' walls are taken to scatter every phonon. The conductivity in grains includes 0.16 W/(m K) of tunnelling, which was calculated again with the walls' scattering added to the modes' widths. The values by axis within one grain include tunnelling.", "Tunnelling isn't calculated again for the mean values without four-phonon scattering and with one isotope of each element, but is held at 0.15 W/(m K).", "By the fitted force constants, the lowest optical mode at Γ is 46 cm⁻¹, moving the atoms mostly along a, with 49% of its kinetic energy on Ga (31% on Ga2 and 18% on Ga3), 32% on Se (32% on Se2) and 19% on As (19% on As2); and the lowest mode of the waves that double the cell, at q = (0, 1/2, 0), is 19 cm⁻¹, moving the atoms mostly along a, with 48% of its kinetic energy on Ga (21% on Ga3 and 15% on Ga2), 35% on As (23% on As2 and 12% on As1) and 17% on Se (17% on Se2). Under 40 cm⁻¹ the fit can be off by tens of cm⁻¹, and can hide a weak instability. A mode can be low because its atoms are heavy, so these shares needn't show which atom is held most loosely.", "A separate calculation of its harmonic spectrum, by frozen waves, found no imaginary mode at its own wavevectors.", "The remaining notes are on the crystal's structure and ground state.", "At its size, the gap in r²SCAN+rVV10 is typically 20 to 40% too narrow, by our tests, and can be under half the real one."]}, "run_times": {"this_property": ["Drawing of randomly displaced supercells: 1 s on 4 vCPUs (AMD EPYC).", "r²SCAN+rVV10 single point, 132 runs: from 7 s (33 atoms, 12 k-points) to 41 s (55 atoms, 16 k-points) on 16 vCPUs, summing to 35 min.", "r²SCAN DFPT permittivity and Born charges with their ground state (11 atoms, 100 k-points, further k-points of its own for the field's response): 2.4 min on 4 vCPUs (AMD EPYC 9R45).", "phono3py and FourPhonon, phonon Boltzmann transport with three-phonon scattering and randomly sampled four-phonon processes, after a fit of force constants to given forces (11 atoms, 825 three-phonon q-points): 3.6 min on 16 vCPUs (Intel Xeon).", "Together these used 11 vCPU-hours."]}}